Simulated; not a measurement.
{"formula": "In2S3", "space_group": "R-3", "property": "refractive index and optical absorption", "method": {"name": "r²SCAN by independent particles, moved to HSE06's gap, without excitons, local fields, phonons or spin–orbit coupling", "program": "dft", "known_error": "In our tests on 54 crystals with direct gaps over 1.2 eV, it missed the refractive index measured below the gap by 3% on average, while Abbe numbers were about a quarter too high, and absorption near the edge was often only half the measured."}, "notes": ["The onsets share the error of HSE06's gap. In our tests on 150 semiconductors to which it gave 1 to 4 eV, HSE06 missed the measured gap by 0.3 eV on average, and was up to about 1 eV too narrow in ionic ones."], "caution": "Some of these results are doubtful; see the notes after them.", "structure": {"cell": {"a": 6.56, "c": 18.599}, "sites": [["In", "3a", 0, 0, 0], ["In", "3b", 0, 0, 0.5], ["In", "6c", 0, 0, 0.1847], ["S", "18f", 0.0136, 0.3612, 0.7557]], "relaxed_in": "r²SCAN", "starting_structure": "a calculated one from the Open Quantum Materials Database"}, "values": {"refractive_index_at_long_wavelengths": 2.67, "electronic_permittivity": 7.15, "refractive_index_at_589_nm": 2.99, "refractive_index_at_589_nm_by_polarisation": {"across c": 2.97, "along c": 3.03}, "birefringence_at_long_wavelengths": 0.002, "birefringence_at_589_nm": 0.063, "abbe_number": null, "onset_of_direct_absorption_at_1_per_μm_eV": 1.91, "onset_above_band_gap_eV": 0.5, "onset_of_direct_absorption_at_10_per_μm_eV": 2.9, "direct_absorption_at_589_nm_per_μm": 2.5, "efficiency_of_an_ideal_solar_cell_0.5_μm_thick_by_direct_absorption_percent": 19.1}, "measured": ["Measured on In2S3 (β, I41/amd): electronic permittivity 6.5 (300 K, n-type).", "Measured on In2S3 (I41/amd): electronic permittivity 6.5.", "Measured on In2S3 (γ, P-3m1): refractive index 3.06 (300 K, As-doped).", "Measured on In2S3 (γ, P-3m1): refractive index 2.84 (300 K, Sb-doped)."], "ground_state": {"method": "r²SCAN", "program": "dft", "energy_above_hull_meV_per_atom": 43, "magnetic_order": "none"}, "notes_on_the_results": {"notes": ["Every transition is moved up by 0.41 eV, which makes the least direct gap 1.56 eV, as in HSE06. The band gap in HSE06 is 1.41 eV, and without phonons nothing is absorbed between the two.", "The transition across r²SCAN's least direct gap, at Γ, is forbidden or nearly so: its Kane energy 2|p|²/m is under 0.01 eV. The first transition at that point whose mean Kane energy is 1 eV or more lies 0.20 eV higher.", "Direct absorption that is under 1 per μm, but can still matter in a thick piece, begins at the least direct gap of 1.56 eV.", "Some polarisation reaches 1 per μm at 1.80 eV, and at 1.94 eV all of them do, a spread of 0.14 eV. By axis, it is first reached at 1.80 eV across c and 1.94 eV along c.", "Up to 9 eV, the mean ε₂, smoothed by 0.1 eV, has peaks of 8.1 at 5.1 eV and 11 at 6.3 eV.", "Light of 589 nm lies above the direct gap, so the index there is the real part of a complex one, which we haven't tested and which can change fast with the wavelength. The mean index rises by 0.1422 from 656 to 486 nm, for an Abbe number of 14.0, which doesn't count, since the crystal absorbs at or near those wavelengths.", "Sunlight (AM1.5G) offers 32.5 mA/cm² above the band gap of 1.41 eV, of which a film 500 nm thick on a mirror, with no reflection at its front, absorbs 18.9 by direct transitions. With only the radiative loss of a perfect absorber with that gap, a film's efficiency would be 19.1%.", "The remaining notes are on the crystal's structure and ground state.", "The crystal lies 43 meV per atom above another structure of this formula, a measured one (COD 4000813) in space group I4_1/amd.", "At its size, the gap in r²SCAN is typically 20 to 40% too narrow, by our tests, and can be under half the real one."]}, "run_times": {"this_property": ["HSE06 single point with band energies (10 atoms, 4×4×4 k-mesh, bands at 2 k-points): 22 s on 16 vCPUs (AMD EPYC).", "r²SCAN single point with independent-particle optics (10 atoms, 81 k-points, 88 bands, k·p interpolation between the k-points): 41 s on 4 vCPUs (AMD EPYC).", "r²SCAN single point with independent-particle optics (10 atoms, 81 k-points, 1 k-point for the optics, 16 empty bands): 10 s on 4 vCPUs (AMD EPYC).", "Together these used 9.3 vCPU-minutes."]}}